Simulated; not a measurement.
{"formula": "K2TlUCl6", "space_group": "C2/m", "property": "electric field gradients and quadrupole couplings", "method": {"name": "r²SCAN+U (U = 1 eV on uranium)", "program": "dft", "known_error": "In our tests on 74 crystals, none a known magnet or with a U, 83 quadrupole couplings lay typically 10% from the measured ones, but small ones can be far off, and in four salts with nearly degenerate d orbitals Fe's Mössbauer splittings were mostly 1.6 to 3 times too large."}, "notes": ["The gradients are for atoms at rest. Vzz is the tensor's principal value of largest size. A coupling is the size of eQVzz/h, for the isotope's tabulated quadrupole moment Q (Stone, IAEA, INDC(NDS)-0833, 2021). A site's number counts its element's sites in the structure's order.", "Spin–orbit coupling is left out, which can move the gradients at and beside Tl and U. In our tests it moved some heavy elements' by next to nothing, and Bi's in Bi₂Se₃ by over half.", "We haven't compared a gradient at Tl with measurement, so the known error doesn't cover it.", "The gradients are those of the magnetic state, whose order, uneven filling of the orbitals or slight distortion can give a site a gradient or an asymmetry that the structure's symmetry forbids. Where it makes a site's atoms differ, the largest is given. An NQR line leaves out the hyperfine field of that order, which would split it.", "The remaining notes are on the crystal's structure and ground state.", "The ground state's moments on uranium are the spins alone, without the orbital moments that spin–orbit coupling brings. The real moments on uranium, and their order, may be quite different, or they may vanish.", "In our tests on UO₂, CeO₂ and CeF₃, the gap in r²SCAN+U was about 1 to 3 eV too narrow (against the measured gaps in Chen and Kaltsoyannis, J. Phys. Chem. C 126, 11426, 2022; Lukens et al., Chemical Science, 2023; and Itoh et al., Journal of Luminescence, 2009).", "With spin–orbit coupling a gap in r²SCAN+U is usually too narrow, so it needn't be nearer the real one than the gap without.", "r²SCAN+U can choose the wrong magnetic order, or give one to a crystal that really has none."], "caution": "Some of these results are doubtful; see the notes after them.", "values": {"sites": {"K": {"Vzz_1e21_V_per_m2": -0.99, "asymmetry": 0.69, "isotope": "39K", "quadrupole_coupling_size_MHz": 1.44, "highest_NQR_line_MHz": 0.778}, "Tl": {"Vzz_1e21_V_per_m2": -3.81, "asymmetry": 0.71}, "U": {"Vzz_1e21_V_per_m2": null}, "Cl1": {"Vzz_1e21_V_per_m2": 3.11, "asymmetry": 0.32, "Vzz_axis": "towards a neighbouring U", "isotope": "35Cl", "quadrupole_coupling_size_MHz": 6.14, "highest_NQR_line_MHz": 3.12}, "Cl2": {"Vzz_1e21_V_per_m2": 2.84, "asymmetry": 0.45, "Vzz_axis": "towards a neighbouring U", "isotope": "35Cl", "quadrupole_coupling_size_MHz": 5.61, "highest_NQR_line_MHz": 2.9}}}, "structure": {"cell": {"a": 13.419, "b": 7.933, "c": 7.913, "beta": 124.02}, "sites": [["K", "4i", 0.2486, 0, 0.7114], ["Tl", "2a", 0, 0, 0], ["U", "2d", 0, 0.5, 0.5], ["Cl", "4i", 0.2765, 0, 0.1314], ["Cl", "8j", 0.0816, 0.2587, 0.3523]], "relaxed_in": "r²SCAN+U (U = 1 eV on uranium)", "starting_structure": "a calculated one from the Alexandria database"}, "ground_state": {"method": "r²SCAN+U", "program": "dft", "energy_above_hull_meV_per_atom": 63, "magnetic_order": "ferromagnetic", "kind_of_order_is_decided_in_this_method": false}, "notes_on_the_results": {"notes": ["In 10²¹ V/m², Vzz comes out as −6.87 (asymmetry 0.86) at U. That isn't given as a value, since the f shell may be partly filled, and this calculation can't be relied on for which of its orbitals are filled.", "By Löwdin's projections, Cl1's p orbital along the axis of Vzz holds 1.78 electrons, and the two across it 1.88 each on average; Cl2's p orbital along the axis of Vzz holds 1.78 electrons, and the two across it 1.89 each on average. These counts move charge from anions to cations, so they compare only between sites with like neighbours, and to about 0.03 electron. In our tests an imbalance of under 0.2 electron followed the gradient poorly.", "Where the asymmetry is near 1, Vzz's sign and axis say little.", "The remaining notes are on the crystal's structure and ground state.", "The magnetic order is undecided, since the lowest states are too close to rank with confidence. The spins lie 7.8 Å or more apart and hardly couple, so they would be paramagnetic at all but the lowest temperatures.", "The gap depends on the order: in r²SCAN+U and on the same k-points, another state, with opposed spins and no net moment, has a gap that is 0.12 eV wider.", "The electrons with a U may settle in several states, and this is the lowest that a search found in this cell."]}, "run_times": {"this_property": ["r²SCAN+U single point with electric field gradients (10 atoms, 128 k-points, spin-polarised): 15 s on 16 vCPUs (AMD EPYC).", "r²SCAN+U single point (10 atoms, 128 k-points, spin-polarised): 17 s on 16 vCPUs (AMD EPYC).", "Together these used 8.5 vCPU-minutes."]}}